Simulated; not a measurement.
{"formula": "BaSb2Xe5F22", "space_group": "Fmmm", "property": "electric field gradients and quadrupole couplings", "method": {"name": "r²SCAN", "program": "dft", "known_error": "In our tests on 74 crystals, 83 quadrupole couplings of various elements lay typically 10% from the measured ones, and within 25% four times in five, though small ones can be far off."}, "notes": ["The gradients are for atoms at rest. Vzz is the tensor's principal value of largest size. A coupling is the size of eQVzz/h, for the isotope's tabulated quadrupole moment Q (Stone, IAEA, INDC(NDS)-0833, 2021). A site's number counts its element's sites in the structure's order.", "Spin–orbit coupling is left out, which can move the gradients at and beside Sb and Xe. In our tests it moved some heavy elements' by next to nothing, and Bi's in Bi₂Se₃ by over half.", "The remaining notes are on the crystal's structure and ground state.", "The gap of a halide in r²SCAN is typically 25 to 35% too narrow, by our tests."], "values": {"sites": {"Ba": {"Vzz_1e21_V_per_m2": 4.69, "asymmetry": 0.4, "isotope": "137Ba", "quadrupole_coupling_size_MHz": 26.8, "highest_NQR_line_MHz": 13.7}, "Sb": {"Vzz_1e21_V_per_m2": 4.13, "asymmetry": 0.06, "Vzz_axis": "towards a neighbouring F", "isotope": "121Sb", "quadrupole_coupling_size_MHz": 54.3, "highest_NQR_line_MHz": 16.3}, "Xe1": {"Vzz_1e21_V_per_m2": 237, "asymmetry": 0.01, "isotope": "131Xe", "quadrupole_coupling_size_MHz": 654, "highest_NQR_line_MHz": 327}, "Xe2": {"Vzz_1e21_V_per_m2": 248, "asymmetry": 0.01, "isotope": "131Xe", "quadrupole_coupling_size_MHz": 684, "highest_NQR_line_MHz": 342}, "Xe3": {"Vzz_1e21_V_per_m2": 252, "asymmetry": 0.02, "isotope": "131Xe", "quadrupole_coupling_size_MHz": 693, "highest_NQR_line_MHz": 347}, "F1": {"Vzz_1e21_V_per_m2": 23.6, "asymmetry": 0.01}, "F2": {"Vzz_1e21_V_per_m2": 24.3, "asymmetry": 0.02}, "F3": {"Vzz_1e21_V_per_m2": 15.4, "asymmetry": 0.01}, "F4": {"Vzz_1e21_V_per_m2": 24.0, "asymmetry": 0.05}, "F5": {"Vzz_1e21_V_per_m2": 15.6, "asymmetry": 0.02}}}, "structure": {"cell": {"a": 12.271, "b": 13.779, "c": 13.706}, "sites": [["Ba", "4a", 0, 0, 0], ["Sb", "8d", 0.25, 0, 0.25], ["Xe", "4b", 0, 0, 0.5], ["Xe", "8c", 0, 0.25, 0.25], ["Xe", "8e", 0.25, 0.25, 0], ["F", "8h", 0, 0.3544, 0], ["F", "16m", 0, 0.1787, 0.1215], ["F", "16n", 0.1227, 0, 0.1704], ["F", "16o", 0.1838, 0.1162, 0], ["F", "32p", 0.1857, 0.0971, 0.3284]], "relaxed_in": "r²SCAN", "starting_structure": "a measured one from the Crystallography Open Database"}, "ground_state": {"method": "r²SCAN", "program": "dft", "energy_above_hull_meV_per_atom": 0, "magnetic_order": "none"}, "notes_on_the_results": {"notes": ["Among the atoms of Sb, Vzz lies along 2 different directions.", "By Löwdin's projections, Sb's p orbital along the axis of Vzz holds 0.49 electrons, and the two across it 0.48 each on average. These counts move charge from anions to cations, so they compare only between sites with like neighbours, and to about 0.03 electron. In our tests an imbalance of under 0.2 electron followed the gradient poorly."]}, "run_times": {"this_property": ["r²SCAN single point with electric field gradients (30 atoms, 4×4×4 k-mesh): 17 s on 16 vCPUs (AMD EPYC).", "r²SCAN single point (30 atoms, 4×4×4 k-mesh): 18 s on 16 vCPUs (AMD EPYC).", "Together these used 9.3 vCPU-minutes."]}}